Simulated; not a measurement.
{"formula": "Ru2Ge3", "space_group": "P-4c2", "property": "relaxed structure and ground state", "method": {"name": "PBEsol", "program": "VASP 6.6.1", "in_general": "The crystal is relaxed with density functional theory in VASP, a plane-wave PAW code, using PBEsol, a GGA functional, with spin. DFT starts from a learned potential's guess (PET-MAD or PET-OMat) where that lies near the starting structure, and from the starting structure too where the guess goes far. A few collinear magnetic orders are tried wherever a moment survives, and the relaxation keeps the starting symmetry unless such an order lowers it. All this is at 0 K, for perfectly ordered crystals, without zero-point energy, spin–orbit coupling, a Hubbard U or long-range dispersion forces. VASP gives the energies, forces and stresses, and our own optimiser moves the atoms and the cell, with the stress corrected for the finite cutoff."}, "values": {"volume_Å3_per_atom": 15.06, "density_g_per_cm3": 9.26, "formation_energy_eV_per_atom": -0.382, "band_gap_eV": 0.34, "least_direct_gap_eV": 0.34, "magnetic_order": "none"}, "structure": {"cell": {"a": 5.712, "c": 9.23}, "sites": [["Ru", "2a", 0, 0, 0.25], ["Ru", "2d", 0.5, 0.5, 0], ["Ru", "4i", 0, 0.5, 0.1247], ["Ge", "4e", 0.3272, 0.3272, 0.25], ["Ge", "8j", 0.1504, 0.2825, 0.9147]], "relaxed_in": "PBEsol", "starting_structure": "a calculated one from the Materials Project", "before_relaxation": {"space_group": "P-4c2", "cell": {"a": 5.739, "c": 9.28}, "sites": [["Ru", "2a", 0, 0, 0.25], ["Ru", "2d", 0.5, 0.5, 0], ["Ru", "4i", 0, 0.5, 0.1235], ["Ge", "4e", 0.3267, 0.3267, 0.25], ["Ge", "8j", 0.1515, 0.2824, 0.9144]]}}, "notes_on_the_results": {"notes": ["Relaxed Ru₂Ge₃: space group P-4c2, 20 atoms in the primitive cell, 15.06 Å³ per atom, 9.26 g/cm³", "Neighbours: Ru1 has 6 Ge (4 at 2.38 and 2 at 2.64 Å) and 4 Ru at 3.08 Å. Ru2 has 8 Ge (4 at 2.48 and 4 at 2.70 Å) and 4 Ru at 3.08 Å. Ru3 has 8 Ge (6 at 2.41 to 2.59 and 2 at 3.07 Å) and 4 Ru at 3.08 Å. Ge1 has 5 Ru (2 at 2.41, 1 at 2.64 and 2 at 2.70 Å) and 3 Ge (1 at 2.79 and 2 at 2.88 Å). Ge2 has 5 Ru (4 at 2.38 to 2.59 and 1 at 3.07 Å) and 4 Ge (1 at 2.88, 1 at 3.02 and 2 at 3.03 Å).", "Formation energy: −0.382 eV per atom, from hcp Ru (space group P6_3/mmc) and Ge (space group Fd-3m).", "Magnetism: no moments survive from a start with parallel spins.", "Band gap (PBEsol): 0.34 eV, direct, at Γ."]}, "run_times": {"this_calculation": ["VASP, PBEsol single point, 2 runs (20 atoms): 67 s (16 k-points, spin-polarised, light settings) and 67 s (64 k-points) on 32 vCPUs.", "The learned potential PET-OMat, finite-difference Hessian to precondition DFT's relaxation (20 atoms): 8 s on 4 vCPUs (Intel Xeon).", "VASP, PBEsol relaxation (20 atoms, 36 k-points, 4 steps): 3.8 min on 32 vCPUs (AMD EPYC).", "VASP, PBEsol single point with band energies (20 atoms, 64 k-points, bands at 81 k-points): 6.1 min on 32 vCPUs (AMD EPYC).", "Together these used 6.5 vCPU-hours."]}}